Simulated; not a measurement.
{"formula": "ReTe2", "space_group": "P-1", "property": "refractive index and optical absorption", "method": {"name": "r²SCAN+rVV10 by independent particles, moved to HSE06's gap, without excitons, local fields, phonons or spin–orbit coupling", "program": "dft", "known_error": "In our tests on 54 crystals with direct gaps over 1.2 eV, it missed the refractive index measured below the gap by 3% on average, while Abbe numbers were about a quarter too high, and absorption near the edge was often only half the measured."}, "notes": ["Local fields would lower the index and the absorption most for light polarised perpendicular to its layers. In our tests on four layered semiconductors, that index less the one within the layers was 0.2 to 0.6 too high, so a large birefringence may be half the real one, and a small one many times too small or of the wrong sign. If p, d or f levels of Re and Te form a band edge, spin–orbit coupling mixes them, which can brighten a weak or forbidden transition, though not one that parity forbids, and can shrink the spread between polarisations.", "Coordinates of k are in the reciprocal axes of the conventional cell.", "The remaining notes are on the crystal's structure and ground state.", "Without spin–orbit coupling, a narrow gap in r²SCAN+rVV10 of a compound of Sb, Te, Hg or Tl can be too wide as well as too narrow."], "caution": "Some of these results are doubtful; see the notes after them.", "values": {"refractive_index_at_long_wavelengths": 3.73, "electronic_permittivity": 13.9, "refractive_index_at_589_nm": 4.69, "refractive_index_at_589_nm_by_polarisation": {"perpendicular to the ab plane": 3.81, "at 20° from b": 4.92, "at 9° from a": 5.23}, "birefringence_at_long_wavelengths": 0.659, "birefringence_at_589_nm": 1.42, "abbe_number": null, "onset_of_direct_absorption_at_1_per_μm_eV": 1.29, "onset_above_band_gap_eV": 0.41, "onset_of_direct_absorption_at_10_per_μm_eV": 1.79, "direct_absorption_at_589_nm_per_μm": 19, "efficiency_of_an_ideal_solar_cell_0.5_μm_thick_by_direct_absorption_percent": 18.9}, "structure": {"cell": {"a": 7.047, "b": 7.173, "c": 7.476, "alpha": 71.29, "beta": 76.75, "gamma": 60.98}, "sites": [["Re", "2i", 0.0109, 0.2981, 0.0035], ["Re", "2i", 0.4241, 0.3204, 0.0112], ["Te", "2i", 0.1128, 0.359, 0.2929], ["Te", "2i", 0.1659, 0.85, 0.185], ["Te", "2i", 0.3411, 0.6799, 0.7449], ["Te", "2i", 0.3784, 0.1228, 0.7865]], "relaxed_in": "r²SCAN+rVV10", "starting_structure": "a calculated one from the Materials Project"}, "ground_state": {"method": "r²SCAN+rVV10", "program": "dft", "energy_above_hull_meV_per_atom": 60, "magnetic_order": "none"}, "notes_on_the_results": {"notes": ["Every transition is moved up by 0.35 eV, which makes the least direct gap 1.25 eV, as in HSE06. The band gap in HSE06 is 0.88 eV, and without phonons nothing is absorbed between the two.", "The transition across r²SCAN+rVV10's least direct gap, at a point near k = (0.35, 0.19, 0.17), is weak: its Kane energy 2|p|²/m is 0.09 eV, as a mean over polarisations. The first transition at that point whose mean Kane energy is 1 eV or more lies 1.80 eV higher.", "Some polarisation reaches 1 per μm at 1.26 eV, and at 1.45 eV all of them do, a spread of 0.19 eV. The first polarisation lies at 36° from c and the last at 50° from c, 83° apart.", "Up to 8 eV, the mean ε₂, smoothed, has a peak of 16 at 4.3 eV.", "Light of 589 nm lies above the direct gap, so the index there is the real part of a complex one, which we haven't tested and which can change fast with the wavelength. The mean index doesn't rise from 656 nm to 486, where it is 4.47 and 4.07, so it has no Abbe number.", "Sunlight (AM1.5G) offers 52.1 mA/cm² above the band gap of 0.88 eV, of which a film 500 nm thick on a mirror, with no reflection at its front, absorbs 35.4 by direct transitions. With only the radiative loss of a perfect absorber with that gap, a film's efficiency would be 18.9%. With so indirect a gap a real film also absorbs with a phonon's help, as silicon does, and could be far more efficient.", "Spin–orbit coupling, which is left out, narrows the least direct gap by 0.11 eV, and may move the onsets by as much.", "The onsets share the error of HSE06's gap. In our tests on 27 semiconductors to which it gave under 1 eV, HSE06 missed the measured gap by 0.2 eV on average."]}, "run_times": {"this_property": ["HSE06 single point with band energies (12 atoms, 60 k-points, bands at 7 k-points): 30 s on 32 vCPUs (AMD EPYC).", "HSE06 single point (12 atoms, 60 k-points): 76 s on 32 vCPUs (AMD EPYC).", "r²SCAN+rVV10 single point with independent-particle optics, 2 runs (12 atoms, 120 k-points): 20 s (1 k-point for the optics, 39 empty bands) and 11 min (77 empty bands) on 16 vCPUs (AMD EPYC).", "Together these used 3.8 vCPU-hours."]}}